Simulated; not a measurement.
{"subject": "Diffusion of one Ni adatom on bare TiN(111), ending in Ti", "series": ["Adatoms on bare TiN(111), ending in Ti, in which the adatom changes", "Ni adatoms on bare faces of compounds and semiconductors, in which the substrate changes"], "substrate": "The cell has Ti₄₈N₃₆O₁₂ and one adatom, in 10.35 × 10.35 Å at 120°, and is 23.7 Å high. The slab was cut from the bulk crystal, with 7 atomic layers, of which 4 are Ti. The lowest 3 are held at the bulk's places. A held layer of O covers its back. Its lattice constants are r²SCAN+rVV10's. This slab's lowest state is magnetic in r²SCAN+rVV10, and more weakly so in RPBE, which wasn't checked against a measurement. In rev-vdW-DF2 the slab's moments of over 0.3 μB are all parallel. The clean slab was relaxed in each semilocal method, also from one random shake, which found nothing lower by over 0.02 eV.", "method": {"rev-vdW-DF2": "Plane-wave PAW in the DFT code, with a cutoff of 510 eV (the middle of a smooth one), 3 × 3 k-points centred on Γ, Gaussian smearing of 0.15 eV extrapolated to zero, and a dipole correction. Spin is collinear, with a free moment. Each site and saddle is converged to 0.03 eV/Å on DFT's own forces, and each saddle's DFT curvature along its path is negative or nearly zero, unless a doubt says otherwise. Forces had an SCF tolerance of 1e-6 eV an atom, which is looser than the default. Each energy had the default, and the program's search for lower electronic states. In a magnetic slab that search keeps the order of the slab's moments.", "r²SCAN+rVV10": "Converged in the same way in the same cell, with a cutoff of 570 eV. Its points began at rev-vdW-DF2's, and it had no search of its own for other sites or paths.", "RPBE": "Converged in the same way in the same cell, with a cutoff of 510 eV. Its points began at rev-vdW-DF2's, and it had no search of its own for other sites or paths.", "search": "The learned potential PET-MAD-S v1.6.0, corrected to this case's 13 rev-vdW-DF2 points, proposed the structures. From 6 unlike places it found 2 sites and traced 2 paths between sites. Exchange with the surface's atoms isn't covered. Every energy here is DFT's, but which sites a saddle joins, and the stability of each point in other directions, rest on that corrected potential.", "left_out": "The energies have no zero-point or thermal part, and no spin–orbit coupling. The cell is neutral, and the surface has no defects but those named."}, "known_errors": ["Against 87 measured barriers on flat faces, mostly of metals, r²SCAN+rVV10's median error is 26% (0.08 eV), more often too high than too low, which misses our mark of 20%. Between cases that share an adatom or a substrate and differ by over 0.1 eV, it has the right order in 169 of 186 pairs, with a mean error of 47% of the mean difference. The measurements have errors too, and those of different laboratories sometimes differ severalfold. Only 9 of them aren't on metals (Ge(001), Si(001), TiO2(110), graphene), and there the median error is 31% (0.09 eV), or 26% in PBEsol.", "Against 26 measured adsorption energies of metal atoms, nearly all on metals, r²SCAN+rVV10's median error is 26% (0.53 eV; always guessing the measured median gives 15%), and it binds too strongly in 21. That misses our mark of 10%.", "A harder search from other starts, begun on another potential, was made for 19 random cases of this sort (4 slower ones, on the less symmetric faces above all, had not ended, and may do worse). It changed 1 of 18 barriers by over 0.03 eV (+0.12 eV), and 3 more had a value in only one of the searches. Rearranged structures are only met by chance, and it met one over 0.1 eV below the usual search's lowest in 4 of those cases. In one its lowest site was 0.1 eV (3%) lower.", "Thicker or wider slabs of this sort weren't tried with an adatom."], "meanings": "An adsorption energy is from the clean slab and the free atom, and is negative where the atom binds. A barrier for hopping is the highest saddle on the lowest route that was found from the adatom's lowest site to a copy of it, less that site's energy. A structure counts as rearranged, and not as a site, if an atom of the slab has left its place, or if the adatom lies over 2 Å below where it would touch the slab from above (by covalent radii).", "doubts": ["Some of these results are doubtful; see the notes after them."], "energies_eV": {"barrier for hopping, in the easiest direction": {"rev-vdW-DF2": 0.165, "r²SCAN+rVV10": 0.138, "RPBE": 0.134}, "adsorption energy": {"rev-vdW-DF2": -4.839, "r²SCAN+rVV10": -4.5, "RPBE": -4.151}}, "agreement_between_methods": ["The barrier for hopping spans 0.031 eV among these 3 methods, or 21% of their mean size.", "The adsorption energy spans 0.688 eV among these 3 methods, or 15% of their mean size.", "They agree on the sign of each energy that more than one of them gives."], "rates_per_second": {"about": "At 25, 100, 250 and 400 °C, for crossing one copy of that saddle from the site that its barrier counts from, by transition-state theory with no tunnelling or recrossing. Every method takes rev-vdW-DF2's prefactors, which treat the adatom alone, on a held slab, as a quantum harmonic oscillator. The prefactors haven't been checked against measurements, and an error of 0.1 eV in a barrier changes a rate 49-fold at 25 °C and 5.6-fold at 400 °C.", "hopping, in the easiest direction": {"prefactor": "2.0e12, 2.0e12, 2.0e12, 2.0e12 (from vibrations of 2.6, 2.6 and 6.2 THz at the site, and 3.3 and 6.2 THz across the saddle)", "note": "The barrier is under 3 kT from 250 °C in RPBE, and from 400 °C in rev-vdW-DF2 and r²SCAN+rVV10. The motion is then no longer by separate hops, and the rate is only a scale.", "rev-vdW-DF2": "3.3e9, 1.2e10, 5.2e10, 1.2e11", "r²SCAN+rVV10": "9.5e9, 2.8e10, 9.5e10, 1.9e11", "RPBE": "1.1e10, 3.2e10, 1.0e11, 2.0e11", "fastest_over_slowest": "3.3, 2.6, 2, 1.7"}}, "routes_in_rev-vdW-DF2": {"barrier for hopping, in the easiest direction": "Routes of this height span the whole plane. On the corrected potential one of them has 2 moves, of 1.7 and 1.7 Å, and advances by (2.6, -1.5) Å."}, "sites_and_saddles_in_rev-vdW-DF2": {"lowest site": {"nearest_neighbours_A": "3 Ti at 2.43", "height_over_the_clean_slab's_outermost_atom_A": 1.76, "most_displaced_atom_of_the_slab": "Ti, by 0.04 Å", "adatom's_Bader_charge_e": -0.84, "adatom's_Hirshfeld_moment_muB_along_the_top_layer's": 0.19, "change_in_the_work_function_eV": -0.14, "atoms_around_the_adatom_A": "Ni 0.00 0.00 0.00; Ti 0.84 1.46 -1.75; Ti -1.69 0.00 -1.75; Ti 0.84 -1.46 -1.75; N -0.86 1.50 -2.88; N 1.73 0.00 -2.88; N -0.86 -1.50 -2.88; Ti -1.72 2.98 -1.76; Ti 3.45 0.00 -1.76; Ti -1.72 -2.98 -1.76; Ti 0.00 0.00 -4.11"}, "saddle of the hop": {"energy_over_the_lowest_site_eV": 0.165, "nearest_neighbours_A": "2 Ti at 2.33", "height_over_the_clean_slab's_outermost_atom_A": 1.77, "most_displaced_atom_of_the_slab": "Ti, by 0.07 Å", "adatom's_Bader_charge_e": -0.81, "adatom's_Hirshfeld_moment_muB_along_the_top_layer's": 0.28, "change_in_the_work_function_eV": -0.13, "adatom's_rough_share_of_the_motion_along_the_path": 0.98, "atoms_around_the_adatom_A": "Ni 0.00 0.00 0.00; Ti -1.24 0.81 -1.79; Ti 1.32 -0.67 -1.80; Ti -1.22 -2.12 -1.74; N -0.39 -0.68 -2.94; Ti 1.32 2.28 -1.73; N 2.20 0.82 -2.89; N -0.39 2.32 -2.89"}, "other site 1": {"energy_over_the_lowest_site_eV": 0.067, "nearest_neighbours_A": "1 Ti at 2.42, 1 Ti at 2.43, 1 Ti at 2.44", "height_over_the_clean_slab's_outermost_atom_A": 1.75, "most_displaced_atom_of_the_slab": "N, by 0.07 Å", "adatom's_Bader_charge_e": -0.79, "adatom's_Hirshfeld_moment_muB_along_the_top_layer's": 0.24, "change_in_the_work_function_eV": -0.12, "atoms_around_the_adatom_A": "Ni 0.00 0.00 0.00; Ti -0.85 1.45 -1.75; Ti 1.68 -0.02 -1.75; Ti -0.85 -1.48 -1.74; N -0.01 -0.02 -2.93; Ti 1.72 2.96 -1.74; Ti -3.45 -0.02 -1.74; Ti 1.72 -3.00 -1.75; N 0.00 2.97 -2.86; N 2.58 1.48 -2.86; N -2.60 1.47 -2.86; N 2.58 -1.52 -2.86; N -2.60 -1.51 -2.86; N 0.00 -3.01 -2.86"}}, "clean_surface": {"work_function_eV": {"rev-vdW-DF2": 4.71, "r²SCAN+rVV10": 4.57, "RPBE": 4.34}, "top_layer's_d_band_centre_from_the_Fermi_level_eV": {"rev-vdW-DF2": {"Ti": 1.06}}, "largest_Hirshfeld_moment_of_an_atom_muB": {"rev-vdW-DF2": 0.62, "r²SCAN+rVV10": 0.79, "RPBE": 0.7}}, "free_atom": {"moment_muB": {"rev-vdW-DF2": 2.0, "r²SCAN+rVV10": 2.0, "RPBE": 2.0}}, "notes_on_the_results": {"doubts": ["For the lowest site, saddle of the hop, other site 1 and free atom, the program warned in rev-vdW-DF2 that it couldn't confirm the electronic state as the lowest.", "For the lowest site, saddle of the hop and other site 1, the program warned in r²SCAN+rVV10 that it couldn't confirm the electronic state as the lowest.", "For the saddle of the hop and other site 1, the program warned in RPBE that it couldn't confirm the electronic state as the lowest."]}, "run_times": ["r²SCAN+rVV10 relaxation of a clean slab (96 atoms): 1,383 s on 16 vCPUs (AMD EPYC).", "rev-vdW-DF2 relaxation of a clean slab, 2 runs (96 atoms): 55 to 459 s each on 16 vCPUs (AMD EPYC).", "search for sites and paths on the learned potential PET-MAD-S v1.6.0 (97 atoms): 83 s on 8 vCPUs (AMD EPYC).", "rev-vdW-DF2 single points that steer the search in the DFT code, 3 runs (97 atoms): 368 to 801 s each on 16 vCPUs (AMD EPYC, Intel Xeon 6975P-C).", "search for sites and paths on the learned potential PET-MAD-S v1.6.0, corrected to the DFT points so far, 3 runs (97 atoms): 132 to 395 s each on 8 vCPUs (AMD EPYC).", "rev-vdW-DF2 points that settle a minimum, and its search for lower states, in the DFT code, 2 runs (97 atoms): 1,855 to 2,048 s each on 16 vCPUs (Intel Xeon).", "rev-vdW-DF2 points that settle a saddle, and its search for lower states, in the DFT code (97 atoms): 1,188 s on 16 vCPUs (AMD EPYC).", "rev-vdW-DF2 single point of a clean slab, with the search for lower states, in the DFT code (96 atoms): 538 s on 16 vCPUs (AMD EPYC).", "rev-vdW-DF2 states of a free atom in the DFT code (1 atoms): 324 s on 8 vCPUs (AMD EPYC).", "rev-vdW-DF2 single points for the adatom's vibrations in the DFT code, 2 runs (97 atoms): 699 to 809 s each on 16 vCPUs (Intel Xeon, Intel Xeon 6975P-C).", "r²SCAN+rVV10 single point of a clean slab, with the search for lower states, in the DFT code (96 atoms): 1,180 s on 16 vCPUs (AMD EPYC).", "r²SCAN+rVV10 states of a free atom in the DFT code (1 atoms): 123 s on 8 vCPUs (AMD EPYC).", "r²SCAN+rVV10 points that settle a minimum, and its search for lower states, in the DFT code, 2 runs (97 atoms): 1,763 to 3,154 s each on 32 vCPUs (AMD EPYC, Intel Xeon).", "r²SCAN+rVV10 points that settle a saddle, and its search for lower states, in the DFT code (97 atoms): 3,772 s on 32 vCPUs (Intel Xeon).", "RPBE relaxation of a clean slab, 2 runs (96 atoms): 45 to 466 s each on 16 vCPUs (AMD EPYC).", "RPBE single point of a clean slab, with the search for lower states, in the DFT code (96 atoms): 516 s on 16 vCPUs (AMD EPYC).", "RPBE states of a free atom in the DFT code (1 atoms): 23 s on 8 vCPUs (AMD EPYC).", "RPBE points that settle a minimum, and its search for lower states, in the DFT code, 2 runs (97 atoms): 757 to 3,833 s each on 16 vCPUs (AMD EPYC, Intel Xeon).", "RPBE points that settle a saddle, and its search for lower states, in the DFT code (97 atoms): 996 s on 16 vCPUs (AMD EPYC)."]}